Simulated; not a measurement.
{"formula": "LaNiAl11", "space_group": "C2/m", "property": "orbital make-up of the electronic states", "method": {"name": "r²SCAN, with Löwdin's projections of the states", "program": "our DFT code", "known_error": "In our tests on 61 crystals, our DFT code and VASP agreed within 0.05 eV on a centre and 1 point on a share nine times in ten, but another choice of orbitals often changes a share by 10 to 60% of itself, and typically moves a centre by 0.1 eV, or by 0.3 for an early metal's d and 0.7 for a metal's p."}, "notes": ["Our DFT code projects the states on free atoms' orbitals, made orthogonal by Löwdin's method, and our own script averages over energy, so counts and shares are approximate.", "A shell's centre is the mean energy of the middle 80% of its filled states, over all its element's atoms, and its marks are the means around their 10% and 90% points. Its count includes its share of the bonds, so a formally empty shell has one too.", "Energies are from the Fermi level, and states are counted down to −12 eV, or −17 for La 5d and Al 3p. A shell may have gaps between its marks, so its centre is a mean and needn't be a level. Weight in a distant band can pull a mark far out, and the centre too.", "Densities of states are of both spins, and are converged to about 5%, except beside narrow peaks and in dips. Those at the Fermi level are averaged over about 0.1 eV, so beside a steep edge they take in its tail.", "The rest of the states lies in shells that aren't named, such as most elements' outer s, or in no orbital, as between the atoms. Most metals' empty p shells aren't projected on, so their neighbours' counts and shares take in part of that weight.", "The d shell of La is wide enough to take in part of the neighbours' states, so its weight in the filled states and at the Fermi level can be too high.", "The f shell of La is empty in the free atom, so its count is mixed in from other states, and its weight in the filled states and at the Fermi level depends much on the projection."], "values": {"filled_shells": {"La 5d": {"electrons_per_atom": 2.5, "centre_eV": -2.75, "lower_mark_eV": -6.5, "upper_mark_eV": -0.5}, "La 4f": {"electrons_per_atom": 0.2, "centre_eV": -1.19, "lower_mark_eV": -4.0, "upper_mark_eV": -0.1}, "Ni 3d": {"electrons_per_atom": 8.9, "centre_eV": -2.55, "lower_mark_eV": -3.9, "upper_mark_eV": -1.4}, "Al 3p": {"electrons_per_atom": 2.1, "centre_eV": -4.24, "lower_mark_eV": -8.6, "upper_mark_eV": -0.9}}, "states_at_the_fermi_level_per_eV_per_atom": 0.43, "mean_states_per_eV_per_atom_in_ranges_from_the_fermi_level": {"−1.5 to 0 eV": 0.37, "−0.3 to 0 eV": 0.4, "0 to 0.3 eV": 0.44, "0 to 1.5 eV": 0.46}, "shares_at_the_fermi_level_percent": {"Al 3p": 49, "La 5d": 11, "Ni 3d": 8, "La 4f": 3, "the rest": 27}, "states_at_the_fermi_level_per_eV_per_atom_of_its_element": {"La 5d": 0.64, "La 4f": 0.19, "Ni 3d": 0.48, "Al 3p": 0.25}}, "structure": {"cell": {"a": 5.138, "b": 12.629, "c": 7.2, "beta": 109.41}, "sites": [["La", "2a", 0, 0, 0], ["Ni", "2d", 0, 0.5, 0.5], ["Al", "2c", 0, 0, 0.5], ["Al", "4e", 0.25, 0.25, 0], ["Al", "8j", 0.1093, 0.3908, 0.2367], ["Al", "8j", 0.1834, 0.1749, 0.3601]], "relaxed_in": "r²SCAN", "starting_structure": "a calculated one from the Alexandria database"}, "ground_state": {"method": "r²SCAN", "program": "our DFT code", "energy_above_hull_meV_per_atom": 48, "magnetic_order": "none"}, "notes_on_the_results": {"notes": ["Within 1.5 eV of the Fermi level the density of states, per eV and atom and averaged over about 0.1 eV, is highest (0.52) at the upper end of that range. Within 1.5 eV of the Fermi level it is lowest (0.31) at −1.25 eV."]}, "run_times": {"this_property": ["Our DFT code, r²SCAN single point with density of states (13 atoms, 384 k-points, 2,250-point k-mesh for the density of states): 43 s on 16 vCPUs (AMD EPYC)."]}}